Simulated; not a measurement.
{"formula": "CaSn2O4", "space_group": "Imma", "property": "Seebeck coefficient against doping and temperature", "of": {"carriers": "electrons"}, "method": {"name": "Boltzmann equation at a constant relaxation time, on r²SCAN's bands with spin–orbit coupling", "program": "The DFT code and BoltzTraP2 26.3.1", "known_error": "In our only tests with gaps over 1 eV in r²SCAN, on three oxides and TiCoSb, whose gaps reach 2.2 eV, it fell short of all 14 measured coefficients, typically by a third."}, "notes": ["BoltzTraP2 interpolated the bands from 275 k-points that symmetry leaves distinct, and misses further points near the edges by about 1 meV.", "Each mass is that of one parabolic band with as many electrons and the same conductivity or Seebeck coefficient.", "The values without an axis are for grains of all orientations side by side.", "While one sign of carrier conducts, the coefficient depends on how the relaxation time changes with energy, and not on its length. The second set of values has scattering in proportion to the density of states, which in doped crystals missed measurements by more, nearly always falling short, and sometimes had the wrong sign.", "Doping only moves the Fermi level in the static crystal's bands, which is crude at 10²¹ per cm³. Phonon drag and polarons are left out, and whether the crystal can be so doped or so heated isn't calculated.", "The remaining notes are on the crystal's structure and ground state.", "The gap in r²SCAN is typically 20 to 30% too narrow, by our tests."], "caution": "Some of these results are doubtful; see the notes after them.", "values": {"net_doping_per_cm3": [1e+18, 1e+19, 1e+20, 1e+21], "seebeck_coefficient_microvolt_per_K": {"300 K": [-441, -251, -126, -49], "600 K": [-592, -397, -226, -86], "900 K": [-670, -473, -284, -116]}, "seebeck_coefficient_with_scattering_by_density_of_states_microvolt_per_K": {"300 K": [-375, -186, -27, -28], "600 K": [-475, -280, -106, -50], "900 K": [-552, -355, -173, -74]}, "seebeck_coefficient_by_axis_microvolt_per_K": {"a": {"300 K": [-436, -245, -109, -53], "600 K": [-574, -379, -210, -97], "900 K": [-663, -466, -280, -131]}, "b": {"300 K": [-448, -260, -151, -51], "600 K": [-620, -425, -251, -84], "900 K": [-687, -490, -297, -111]}, "c": {"300 K": [-441, -251, -124, -40], "600 K": [-585, -390, -218, -72], "900 K": [-657, -459, -270, -98]}}, "conductivity_over_relaxation_time_1e18_per_ohm_m_s": {"300 K": [0.047, 0.47, 4.4, 37], "600 K": [0.043, 0.43, 4.1, 34], "900 K": [0.038, 0.38, 3.7, 32]}, "conductivity_over_relaxation_time_by_axis_1e18_per_ohm_m_s": {"a": {"300 K": [0.067, 0.67, 5.9, 37], "600 K": [0.055, 0.54, 5.0, 38], "900 K": [0.046, 0.46, 4.4, 37]}, "b": {"300 K": [0.038, 0.38, 3.9, 46], "600 K": [0.04, 0.4, 4.2, 42], "900 K": [0.041, 0.41, 4.1, 38]}, "c": {"300 K": [0.037, 0.37, 3.5, 26], "600 K": [0.033, 0.33, 3.1, 24], "900 K": [0.028, 0.28, 2.7, 21]}}, "undoped_seebeck_coefficient_microvolt_per_K": {"900 K": -235}, "undoped_seebeck_coefficient_with_scattering_by_density_of_states_microvolt_per_K": {"900 K": -602}, "undoped_seebeck_coefficient_by_axis_microvolt_per_K": {"a": {"900 K": -522}, "b": {"900 K": 113}, "c": {"900 K": -550}}, "undoped_conductivity_over_relaxation_time_1e18_per_ohm_m_s": {"900 K": 8.7e-05}, "undoped_conductivity_over_relaxation_time_by_axis_1e18_per_ohm_m_s": {"a": {"900 K": 8.8e-05}, "b": {"900 K": 0.00012}, "c": {"900 K": 5.4e-05}}, "undoped_carriers_of_each_sign_per_cm3": {"900 K": 1400000000000000.0}, "fermi_level_above_the_conduction_band_bottom_eV": {"300 K": [-0.06, 0.0, 0.11, 0.28], "600 K": [-0.2, -0.08, 0.06, 0.27], "900 K": [-0.37, -0.19, 0.0, 0.25]}, "conductivity_mass_in_electron_masses": {"300 K": [0.6, 0.6, 0.64, 0.77], "600 K": [0.66, 0.66, 0.69, 0.82], "900 K": [0.74, 0.74, 0.76, 0.88]}, "seebeck_mass_in_electron_masses": {"300 K": [0.66, 0.68, 1.0, 1.7], "600 K": [1.1, 1.1, 1.3, 1.5], "900 K": [1.3, 1.3, 1.4, 1.4]}, "highest_power_factor_over_relaxation_time_1e10_W_per_m_K2_s": {"300 K": 12, "600 K": 31, "900 K": 47}, "doping_at_that_power_factor_per_cm3": {"300 K": 4e+20, "600 K": 5e+20, "900 K": 6e+20}, "seebeck_coefficient_at_that_power_factor_microvolt_per_K": {"300 K": -87, "600 K": -132, "900 K": -156}, "with_a_coefficient_of_at_least_100_microvolt_per_K": {"highest_power_factor_over_relaxation_time_1e10_W_per_m_K2_s": {"300 K": 12}, "doping_at_that_power_factor_per_cm3": {"300 K": 3e+20}, "seebeck_coefficient_at_that_power_factor_microvolt_per_K": {"300 K": -101}}, "gap_of_these_bands_eV": 1.83}, "structure": {"cell": {"a": 6.241, "b": 7.549, "c": 9.138}, "sites": [["Ca", "4a", 0, 0, 0], ["Sn", "4c", 0.25, 0.25, 0.25], ["Sn", "4e", 0, 0.25, 0.6297], ["O", "8h", 0, 0.0687, 0.2475], ["O", "8i", 0.2452, 0.25, 0.0195]], "relaxed_in": "r²SCAN", "starting_structure": "a calculated one from the Alexandria database"}, "ground_state": {"method": "r²SCAN", "program": "dft", "energy_above_hull_meV_per_atom": 119, "magnetic_order": "none"}, "notes_on_the_results": {"notes": ["The bands have a gap of 1.83 eV, against a gap of 1.84 eV without spin–orbit coupling.", "Within 0.3 eV of their bottom, the conduction bands have minima at Γ (one valley) and at a point near k = (0.14, 0.5, 0.5) (4 valleys, 0.14 eV higher). Here k is in the reciprocal axes of the conventional cell. Valleys with a barrier of under 15 meV between them count as one.", "The undoped values hang on the gap, and the coefficient above all on the assumption that electrons and holes have the same relaxation time. At 900 K they hold only for a perfect crystal, since a real one's defects can outnumber so few carriers. At 900 K the coefficient can be tens of μV/K off, since the sums count no state over 18 kT from the Fermi level. At 300 and 600 K the gap is too wide for the sums to give them.", "The highest power factor is sought among the dopings of 10¹⁷ to 10²¹ per cm³ that give the coefficient the carriers' own sign, and leave the Fermi level within 0.5 eV of the gap. At 300 K its coefficient is under 100 μV/K in size, so the carriers' own conduction of heat would leave a poor thermoelectric.", "The remaining notes are on the crystal's structure and ground state.", "Learned potentials relaxed some other structures of this formula and put them higher, and DFT didn't calculate them, so one may still be lower."]}, "run_times": {"this_property": ["r²SCAN+SOC single point with band energies, 3 runs (14 atoms, 45 k-points): from 15 s (bands at 38 k-points) to 58 s (bands at 162 k-points) on 16 vCPUs (AMD EPYC), summing to 1.8 min.", "BoltzTraP2, band interpolation and Boltzmann transport (14 atoms, 4 bands, 275 irreducible k-points): 5 s on 4 vCPUs (AMD EPYC).", "BoltzTraP2, band interpolation and search for valleys (14 atoms, 4 bands, 275 irreducible k-points): 3 s on 4 vCPUs (AMD EPYC).", "Together these used 29 vCPU-minutes."]}}